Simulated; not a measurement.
{"formula": "RbCu2I3", "space_group": "Cmcm", "property": "relaxed structure and formation energy", "method": {"name": "r²SCAN+rVV10", "program": "our DFT code", "known_error": "On compounds with a large volume per atom in our tests, it missed measured formation enthalpies by 0.06 eV per atom and volumes by 1.7% on average. Its competing phases and elements may have used any of our builds. Put on one zero, their energies agreed within 0.13 meV per atom in nine of ten, but about one magnetic run in fifty ended in another state."}, "notes": ["The values with spin–orbit coupling rest on a further run, with no atom moved. All the others leave it out. In our tests on six compounds, our DFT code and VASP differed by 0.01 eV per atom on average in the coupling's effect on the formation energy.", "The hull is built from a list of measured and predicted phases of these elements, in the same method. Most of those were relaxed by a learned potential and then loosely by DFT, which in a few left the potential's cell as it was.", "In our tests the cohesive energies of 22 transition metals missed by 0.4 eV per atom on average, and a compound carries its elements' errors in proportion.", "A label such as I1 counts that element's sites, in the structure's order.", "The formation energy is relative to bcc Rb, fcc Cu and solid I₂.", "A real form can lie above another if it is made at high pressure or temperature. DFT can also misrank two forms, as r²SCAN puts rutile above anatase, and hcp Co above bcc.", "r²SCAN binds monovalent Cu in halides too weakly against divalent Cu and the metal, by 0.3 to 0.5 eV for each Cu atom in our tests against measurement. So it makes the real CuCl, CuBr and CuI unstable, and halides with less Cu too stable.", "r²SCAN+rVV10 puts Cu's and Ag's filled d levels too high, so such a compound's gap is typically 1 to 2 eV too narrow, and can close.", "With spin–orbit coupling a gap in r²SCAN+rVV10 is usually too narrow, so it needn't be nearer the real one than the gap without."], "caution": "Some of these results are doubtful; see the notes after them.", "structure": {"cell": {"a": 11.054, "b": 13.493, "c": 5.314}, "sites": [["Rb", "4c", 0, 0.1927, 0.25], ["Cu", "8e", 0.3377, 0, 0], ["I", "4c", 0, 0.612, 0.25], ["I", "8g", 0.2117, 0.8716, 0.25]], "relaxed_in": "r²SCAN+rVV10", "before_relaxation": {"source": "a calculated one from the Materials Project", "space_group": "Cmcm", "cell": {"a": 11.201, "b": 13.817, "c": 5.348}, "sites": [["Rb", "4c", 0, 0.1913, 0.25], ["Cu", "8e", 0.34, 0, 0], ["I", "4c", 0, 0.6101, 0.25], ["I", "8g", 0.2149, 0.8743, 0.25]]}}, "values": {"formation_energy_eV_per_atom": -0.688, "energy_above_hull_meV_per_atom": 11, "cohesive_energy_eV_per_atom": 2.93, "band_gap_eV": 2.65, "gap_is_direct": true, "least_direct_gap_eV": 2.65, "density_g_per_cm3": 4.97, "volume_Å3_per_atom": 33.03, "magnetic_order": "none", "formation_energy_with_spin_orbit_eV_per_atom": -0.674, "band_gap_with_spin_orbit_eV": 2.55, "least_direct_gap_with_spin_orbit_eV": 2.55, "dimensions_of_bonding": 3, "is_polar": false, "nearest_neighbours_Å": {"Cu–I": 2.59, "Rb–I": 3.65}, "neighbours": {"Rb": "8 I (4 at 3.65, 2 at 3.74 and 2 at 4.00 Å)", "Cu": "4 I (2 at 2.59 and 2 at 2.70 Å) and 2 Cu at 2.66 Å [CuI₄ tetrahedron, angles 97 to 119°]", "I1": "4 Cu at 2.70 Å and 2 Rb at 3.74 Å", "I2": "2 Cu at 2.59 Å (62° apart) and 3 Rb (2 at 3.65 and 1 at 4.00 Å)"}, "lowest_mixture_of_other_formulas": [{"formula": "Cu4I5", "space_group": "I-4", "share_of_atoms": 0.6, "formation_energy_eV_per_atom": -0.215, "structure_is_from": "OQMD"}, {"formula": "RbI", "space_group": "Fm-3m", "share_of_atoms": 0.333, "formation_energy_eV_per_atom": -1.71, "structure_is_from": "the Materials Project"}, {"formula": "Cu", "share_of_atoms": 0.067}], "energy_above_that_mixture_meV_per_atom": 11}, "notes_on_the_results": {"notes": ["A learned potential took the relaxation's first steps, and DFT finished it. Its relaxation looked for no distortion of lower symmetry, except any that an order of spins or orbitals brings. A separate calculation of its harmonic phonons, in the same method, gave an imaginary mode. That may mean that the crystal would distort at 0 K. These values are for the structure as given.", "Through its 4 I, Cu shares edges with 3 Cu, and corners with 2 Cu (Cu–I–Cu 112°). That count leaves out Rb.", "Another structure of this formula, one from the Materials Project in space group Pnma, lies 6 meV per atom below the crystal. That structure has a formation energy of −0.694 eV per atom and 32.9 Å³ per atom, and is listed with 24 atoms in its primitive cell. On its own mesh of k-points, that structure's gap is 2.7 eV in r²SCAN+rVV10. The Materials Project or the COD lists a sample in that space group.", "The relaxed crystal is itself among the listed phases, one from the Materials Project, and the Materials Project or the COD lists a sample in its space group.", "No moments survive from a start with parallel spins.", "The band gap is direct, at Γ."]}, "run_times": {"relaxation_and_ground_state": ["Our DFT code, r²SCAN+rVV10 single point, 3 runs (12 atoms): from 15 s (16 k-points) to 21 s (120 k-points) on 4 vCPUs (Intel Xeon), summing to 53 s.", "Our DFT code, r²SCAN+rVV10 relaxation (12 atoms, 24 k-points, 5 steps): 21 s on 4 vCPUs (Intel Xeon 6975P-C).", "Our DFT code, r²SCAN+rVV10 single point with band energies, 2 runs (12 atoms, 24 k-points): 20 s (bands at 52 k-points) and 49 s (bands at 17 k-points) on 4 vCPUs.", "Our DFT code, r²SCAN+rVV10+SOC single point with band energies (12 atoms, 16 k-points, bands at 10 k-points): 47 s on 4 vCPUs (Intel Xeon 6975P-C).", "Our DFT code, r²SCAN+rVV10+SOC single point with band energies (12 atoms, 16 k-points, with a search for the band edges over many further k-points): 11 s on 16 vCPUs (AMD EPYC).", "Together these used 16 vCPU-minutes."]}}